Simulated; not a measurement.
{"formula": "MgAu6Zn2", "space_group": "P-3m1", "property": "relaxed structure and formation energy", "method": {"name": "r²SCAN", "program": "dft", "known_error": "On alloys and other crystals with few anions or none in our tests, it missed measured formation enthalpies by 0.05 eV per atom and volumes by 1.5% on average. Its competing phases and elements may have used any of our builds. Put on one zero, their energies agreed within 0.13 meV per atom in nine of ten, but about one magnetic run in fifty ended in another state."}, "notes": ["A learned potential took the relaxation's first steps, and DFT finished it. No distortion of lower symmetry was looked for, except any that an order of spins or orbitals brings, so the crystal may be unstable against one.", "The values with spin–orbit coupling rest on a further run, with no atom moved. All the others leave it out.", "The hull is built from a list of measured and predicted phases of these elements, in the same method. Most of those were relaxed by a learned potential and then loosely by DFT, which in a few left the potential's cell as it was.", "In our tests the cohesive energies of 22 transition metals missed by 0.4 eV per atom on average, and a compound carries its elements' errors in proportion.", "The states at the Fermi level are averaged over about 0.1 eV.", "A label such as Au1 counts that element's sites, in the structure's order.", "The formation energy is relative to hcp Mg, fcc Au and hcp Zn.", "Our list of phases has no other structure of this formula, so none was compared."], "caution": "Some of these results are doubtful; see the notes after them.", "structure": {"cell": {"a": 4.544, "c": 8.403}, "sites": [["Mg", "1a", 0, 0, 0], ["Au", "2c", 0, 0, 0.3174], ["Au", "2d", "1/3", "2/3", 0.1021], ["Au", "2d", "1/3", "2/3", 0.4476], ["Zn", "2d", "1/3", "2/3", 0.7744]], "relaxed_in": "r²SCAN", "before_relaxation": {"source": "a calculated one from the Alexandria database", "space_group": "P-3m1", "cell": {"a": 4.591, "c": 8.501}, "sites": [["Mg", "1a", 0, 0, 0], ["Au", "2c", 0, 0, 0.3178], ["Au", "2d", "1/3", "2/3", 0.1039], ["Au", "2d", "1/3", "2/3", 0.4487], ["Zn", "2d", "1/3", "2/3", 0.774]]}}, "values": {"formation_energy_eV_per_atom": -0.233, "energy_above_hull_meV_per_atom": 59, "cohesive_energy_eV_per_atom": 3.03, "band_gap_eV": 0.0, "states_at_fermi_level_per_eV_per_atom": 0.26, "unenhanced_sommerfeld_coefficient_mJ_per_K2_per_mol_of_atoms": 0.61, "density_g_per_cm3": 14.77, "volume_Å3_per_atom": 16.69, "magnetic_order": "none", "formation_energy_with_spin_orbit_eV_per_atom": -0.234, "band_gap_with_spin_orbit_eV": 0.0, "states_at_fermi_level_with_spin_orbit_per_eV_per_atom": 0.27, "dimensions_of_bonding": 3, "is_polar": false, "nearest_neighbours_Å": {"Mg–Au": 2.67, "Au–Zn": 2.73}, "neighbours": {"Mg": "8 Au (2 at 2.67 and 6 at 2.76 Å) [cube]", "Au1": "1 Mg at 2.67 Å, 3 Zn at 2.73 Å and 10 Au at 2.84 to 3.28 Å", "Au2": "4 Zn (1 at 2.75 and 3 at 2.82 Å), 3 Mg at 2.76 Å and 7 Au (1 at 2.90, 3 at 3.13 and 3 at 3.19 Å)", "Au3": "4 Zn (1 at 2.75 and 3 at 3.22 Å) and 10 Au (7 at 2.77 to 2.90 and 3 at 3.28 Å)", "Zn": "11 Au (8 at 2.73 to 2.82 and 3 at 3.22 Å)"}, "shortest_distances_of_other_pairs_Å": {"Mg–Zn": 3.24}, "lowest_mixture_of_other_formulas": [{"formula": "Au5Zn3", "space_group": "Ibam", "share_of_atoms": 0.444, "formation_energy_eV_per_atom": -0.192, "structure_is_from": "the Materials Project"}, {"formula": "MgAu3", "space_group": "Cmcm", "share_of_atoms": 0.444, "formation_energy_eV_per_atom": -0.409, "structure_is_from": "the Materials Project"}, {"formula": "AuZn", "space_group": "P2_13", "share_of_atoms": 0.111, "formation_energy_eV_per_atom": -0.232, "structure_is_by_analogy": true}], "energy_above_that_mixture_meV_per_atom": 59}, "notes_on_the_results": {"notes": ["In a separate calculation of its elastic constants at 0 K, a strain lowered the structure's energy, so it came out mechanically unstable. These values are for it undistorted.", "The AuZn in the mixture lies 10 meV per atom below a measured form, which is in space group Pm-3m (COD 1510322).", "No lower state came from starting with parallel spins."]}, "run_times": {"relaxation_and_ground_state": ["The learned potential PET-MAD, first guess at the structure, which DFT may not use (9 atoms): 12 s on 4 vCPUs (AMD EPYC).", "r²SCAN single point, 5 runs (9 atoms): from 9 s (75 k-points, spin-polarised) to 19 s (726 k-points) on 4 vCPUs (AMD EPYC), summing to 64 s.", "r²SCAN relaxation, 2 runs (9 atoms): 9 s (320 k-points, 6 steps) and 12 s (726 k-points, 5 steps) on 16 vCPUs (AMD EPYC).", "r²SCAN single point with band energies (9 atoms, 375 k-points, bands at 208 k-points): 12 s on 16 vCPUs (AMD EPYC).", "r²SCAN single point with density of states (9 atoms, 196 k-points, 1,568-point k-mesh for the density of states): 8 s on 16 vCPUs (AMD EPYC).", "r²SCAN+SOC single point with density of states (9 atoms, 196 k-points, 1,568-point k-mesh for the density of states): 23 s on 16 vCPUs (AMD EPYC).", "Together these used 22 vCPU-minutes."]}}